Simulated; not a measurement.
{"formula": "SnSO4", "space_group": "P-1", "property": "Bader charges", "method": {"name": "r²SCAN+rVV10, with Bader's analysis of the density", "program": "our DFT code", "known_error": "In our tests on over 100 crystals, our DFT code's and VASP's mean charges of an element differed by 0.01 e in the median, and by about 0.3 e at most, in perchlorates, where our DFT code's match a calculation with all the electrons."}, "notes": ["A Bader charge is not an oxidation state: in a salt it's usually smaller, and in an alloy it also counts how the atoms share the space.", "Our own script averages the atoms' charges, and gives any maximum of the density on a bond between two like atoms of a non-metal or metalloid to those atoms.", "The values leave out spin–orbit coupling.", "The remaining notes are on the crystal's structure and ground state.", "A crystal with this formula and space group has been made, but this one began from another, predicted structure, and needn't have the same arrangement of atoms.", "The gap in r²SCAN+rVV10 is typically 20 to 30% too narrow, by our tests."], "values": {"mean_charges_e": {"Sn": 1.6, "S": 4.07, "O": -1.42}, "mean_basin_volumes_Å3": {"Sn": 22.1, "S": 3.5, "O": 15.1}}, "structure": {"cell": {"a": 4.742, "b": 5.231, "c": 6.97, "alpha": 89.58, "beta": 83.99, "gamma": 86.05}, "sites": [["Sn", "2i", 0.2412, 0.33, 0.2451], ["S", "2i", 0.2562, 0.1203, 0.7408], ["O", "2i", 0.2041, 0.303, 0.5832], ["O", "2i", 0.1168, 0.2315, 0.9213], ["O", "2i", 0.152, 0.8651, 0.6995], ["O", "2i", 0.4318, 0.9258, 0.2492]], "relaxed_in": "r²SCAN+rVV10", "starting_structure": "a calculated one from the Alexandria database"}, "ground_state": {"method": "r²SCAN+rVV10", "program": "our DFT code", "energy_above_hull_meV_per_atom": 63, "magnetic_order": "none"}, "notes_on_the_results": {"notes": ["The remaining notes are on the crystal's structure and ground state.", "Another structure of this formula, a measured one (COD 2106908) in space group Pnma, lies 9 meV per atom below the crystal."]}, "run_times": {"this_property": ["Our DFT code, r²SCAN+rVV10 single point with Bader charges (12 atoms, 224 k-points): 16 s on 16 vCPUs (AMD EPYC)."]}}